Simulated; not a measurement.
{"material": "amorphous Ge₃₄As₂₆Se₃₁Te₉", "nominal_atomic_percent": {"As": 26.0, "Ge": 34.0, "Se": 31.0, "Te": 9.0}, "how_its_cells_were_made": "A learned potential (a NEP) cooled 6 melts of about 100 atoms (starting temperature 1200 K) at 0.7 K/ps, under 0.3 GPa, and another, PET-MAD, annealed them. VASP, in r²SCAN+rVV10 without spin, then relaxed each glass's atoms and volume at 0 K. The melts were cooled under a load, which was chosen to bring six trial glasses near their measured densities. So fast a quench leaves more disorder than a real glass has, and the composition may really crystallise or unmix.", "cell": "Number 4 of 6. One cell's values scatter about the glass's.", "atoms_in_the_cell": {"As": 26, "Ge": 34, "Se": 31, "Te": 9}, "structure": {"method": "A learned potential's quench, last relaxed in r²SCAN+rVV10 by our DFT code.", "cubic_cell_side_angstrom": 13.967, "positions_angstrom": {"As": [[8.74, 0.92, 10.54], [9.65, 4.03, 3.42], [2.63, 1.4, 4.37], [3.14, 13.78, 7.6], [12.61, 4.29, 1.92], [11.97, 2.33, 12.35], [3.54, 9.96, 8.75], [1.75, 6.95, 8.42], [9.09, 7.79, 1.94], [2.59, 11.74, 2.06], [4.03, 1.83, 6.43], [11.91, 9.14, 5.27], [13.75, 6.42, 2.39], [0.17, 12.33, 4.11], [1.12, 9.26, 8.93], [3.91, 7.8, 7.51], [8.81, 3.35, 10.13], [12.82, 5.38, 5.93], [8.19, 5.59, 13.12], [0.64, 10.8, 6.06], [3.05, 5.26, 5.58], [5.54, 6.48, 8.7], [7.14, 6.48, 1.23], [0.41, 3.0, 0.71], [0.32, 1.28, 2.42], [8.29, 7.15, 5.81]], "Ge": [[13.3, 0.3, 11.8], [9.55, 9.33, 6.0], [7.77, 7.63, 11.78], [8.3, 2.96, 5.22], [2.97, 11.36, 6.74], [12.38, 10.02, 8.68], [0.55, 0.47, 5.4], [7.88, 0.38, 1.38], [11.53, 0.79, 3.07], [1.95, 3.75, 3.98], [1.79, 0.9, 11.44], [6.98, 12.4, 9.55], [13.48, 3.88, 4.14], [4.87, 2.05, 2.36], [3.18, 7.36, 13.1], [1.42, 10.01, 0.84], [4.58, 12.35, 0.42], [9.69, 6.41, 3.89], [9.59, 10.42, 8.3], [0.64, 8.82, 11.3], [11.27, 3.24, 10.17], [11.1, 6.82, 10.96], [11.61, 11.02, 13.64], [8.0, 11.11, 0.04], [3.82, 4.23, 9.84], [10.65, 0.04, 9.18], [6.49, 11.52, 6.32], [5.49, 7.24, 10.96], [12.08, 6.91, 4.15], [1.32, 13.56, 1.08], [3.73, 0.3, 9.98], [7.48, 4.27, 2.33], [7.42, 9.19, 3.12], [0.99, 6.59, 6.1]], "Se": [[12.48, 1.77, 5.23], [9.86, 11.49, 1.45], [11.77, 12.49, 4.04], [5.2, 2.13, 9.89], [6.9, 10.08, 8.22], [2.9, 8.14, 1.33], [2.97, 0.57, 13.57], [1.4, 10.72, 12.5], [4.12, 9.04, 11.7], [5.64, 13.58, 2.41], [7.24, 13.14, 13.1], [9.06, 7.15, 9.81], [4.56, 11.19, 4.98], [6.05, 3.66, 4.23], [12.2, 12.66, 10.43], [4.69, 5.59, 12.65], [13.09, 13.2, 13.96], [9.98, 12.65, 7.35], [4.76, 12.32, 10.72], [9.92, 1.05, 12.66], [12.15, 9.04, 11.1], [8.29, 11.01, 4.58], [1.01, 6.71, 12.29], [6.14, 10.06, 1.25], [8.62, 9.85, 12.05], [12.0, 7.95, 7.4], [6.37, 13.63, 7.37], [6.74, 2.69, 0.65], [6.28, 7.83, 4.7], [0.78, 0.18, 7.79], [11.83, 1.9, 8.3]], "Te": [[12.72, 5.34, 9.67], [2.33, 3.54, 7.48], [2.66, 4.19, 1.49], [1.52, 3.42, 11.25], [1.42, 8.71, 4.58], [8.8, 0.62, 4.52], [12.93, 9.59, 1.54], [8.21, 4.07, 7.67], [10.78, 5.92, 13.38]]}}, "density": {"method": "The volume that VASP's r²SCAN+rVV10 gave after the learned potential's quench.", "known_error": "It was about 4% under the measured density in 32 chalcogenide glasses and films.", "g_per_cm3": 4.88}, "thermal_conductivity": {"method": "Calculated by the harmonic theory of Allen and Feldman, in r²SCAN+rVV10 without spin, by our plane-wave PAW DFT code. That relaxed the cell's atoms again at its volume, to 0.003 eV/Å, and found its force constants by perturbation theory, at 300 eV and Γ. They were interpolated to 4×4×4 wavevectors. The long-ranged forces of the Born charges are left out in this cell, where the filled and empty levels at that k-point, which may be a defect's, lie within 0.5 eV, and the levels there are smeared by 0.05 eV. A mode's diffusivity sums its couplings to the others by the heat flux, and we gave that sum's delta function a Gaussian's standard deviation of 0.42 meV, which is four spacings of the lower half of the modes. The modes have Bose–Einstein statistics, and the structure is frozen at every temperature. Anharmonicity, the long free paths of sound waves, any electrons' heat and a film's interfaces are left out.", "known_error": "It usually reads low, and it failed its check on changes. For about 35 chalcogenide glasses and films at room temperature, it gave a median of about 0.75 of the measured value, and 0.6 to 1.15 for eight in ten. Most bulk selenides read about 0.7, as did Ge₂Sb₂Te₅, the best-measured film, while one laboratory's films and two Te-rich glasses mostly read high. It followed the changes among bulk Ge–Ga–Se glasses, but among like tellurides it did worse than assuming none. Other temperatures are unchecked, and many such glasses soften or crystallise below 600 K.", "at_300_k_w_per_m_k": 0.172, "along_x_y_and_z_at_300_k_w_per_m_k": [0.161, 0.196, 0.16], "by_temperature_w_per_m_k": {"100 K": 0.155, "150 K": 0.165, "200 K": 0.169, "250 K": 0.171, "300 K": 0.172, "400 K": 0.173, "500 K": 0.174, "600 K": 0.174}}, "run_times": ["r²SCAN+rVV10 relaxation, perturbation theory and Allen–Feldman sums in our DFT code (100 atoms): 947 s on 16 vCPUs (AMD EPYC)."]}